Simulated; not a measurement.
{"formula": "C20H13ClO3", "space_group": "P-1", "property": "electric field gradients and quadrupole couplings", "method": {"name": "r²SCAN+rVV10", "program": "dft", "known_error": "In our tests on 74 crystals, 83 quadrupole couplings of various elements lay typically 10% from the measured ones, and within 25% four times in five, though small ones can be far off."}, "notes": ["The gradients are for atoms at rest. Vzz is the tensor's principal value of largest size. A coupling is the size of eQVzz/h, for the isotope's tabulated quadrupole moment Q (Stone, IAEA, INDC(NDS)-0833, 2021). A site's number counts its element's sites in the structure's order.", "Our tests had no ²H. Where water or a CH₃, NH₃ or NH₄ group turns, a measured coupling is an average, and can be far smaller.", "The remaining notes are on the crystal's structure and ground state.", "In a crystal of molecules, the gap in r²SCAN+rVV10 was typically 35 to 45% narrower than by G₀W₀ in our tests."], "caution": "Some of these results are doubtful; see the notes after them.", "values": {"sites": {"C1": {"Vzz_1e21_V_per_m2": 2.58, "asymmetry": 0.16}, "C2": {"Vzz_1e21_V_per_m2": 2.52, "asymmetry": 0.2}, "C3": {"Vzz_1e21_V_per_m2": 2.0, "asymmetry": 0.25}, "C4": {"Vzz_1e21_V_per_m2": 2.76, "asymmetry": 0.17}, "C5": {"Vzz_1e21_V_per_m2": 2.97, "asymmetry": 0.09}, "C6": {"Vzz_1e21_V_per_m2": 3.51, "asymmetry": 0.06}, "C7": {"Vzz_1e21_V_per_m2": -3.4, "asymmetry": 0.72}, "C8": {"Vzz_1e21_V_per_m2": -3.31, "asymmetry": 0.64}, "C9": {"Vzz_1e21_V_per_m2": 4.66, "asymmetry": 0.16}, "C10": {"Vzz_1e21_V_per_m2": 3.4, "asymmetry": 0.12}, "C11": {"Vzz_1e21_V_per_m2": 2.26, "asymmetry": 0.5}, "C12": {"Vzz_1e21_V_per_m2": 3.31, "asymmetry": 0.12}, "C13": {"Vzz_1e21_V_per_m2": 2.97, "asymmetry": 0.11}, "C14": {"Vzz_1e21_V_per_m2": 3.5, "asymmetry": 0.1}, "C15": {"Vzz_1e21_V_per_m2": 3.39, "asymmetry": 0.11}, "C16": {"Vzz_1e21_V_per_m2": 3.68, "asymmetry": 0.01}, "C17": {"Vzz_1e21_V_per_m2": 3.13, "asymmetry": 0.07}, "C18": {"Vzz_1e21_V_per_m2": 2.03, "asymmetry": 0.89}, "C19": {"Vzz_1e21_V_per_m2": 3.41, "asymmetry": 0.16}, "C20": {"Vzz_1e21_V_per_m2": -3.81, "asymmetry": 0.61}, "H1": {"Vzz_1e21_V_per_m2": 2.87, "asymmetry": 0.05, "isotope": "2H", "quadrupole_coupling_size_MHz": 0.198, "highest_NQR_line_MHz": 0.151}, "H2": {"Vzz_1e21_V_per_m2": 2.85, "asymmetry": 0.05, "isotope": "2H", "quadrupole_coupling_size_MHz": 0.197, "highest_NQR_line_MHz": 0.15}, "H3": {"Vzz_1e21_V_per_m2": 2.85, "asymmetry": 0.06, "isotope": "2H", "quadrupole_coupling_size_MHz": 0.197, "highest_NQR_line_MHz": 0.151}, "H4": {"Vzz_1e21_V_per_m2": 2.85, "asymmetry": 0.08, "isotope": "2H", "quadrupole_coupling_size_MHz": 0.197, "highest_NQR_line_MHz": 0.151}, "H5": {"Vzz_1e21_V_per_m2": 2.85, "asymmetry": 0.06, "isotope": "2H", "quadrupole_coupling_size_MHz": 0.197, "highest_NQR_line_MHz": 0.151}, "H6": {"Vzz_1e21_V_per_m2": 2.86, "asymmetry": 0.06, "isotope": "2H", "quadrupole_coupling_size_MHz": 0.198, "highest_NQR_line_MHz": 0.151}, "H7": {"Vzz_1e21_V_per_m2": 2.87, "asymmetry": 0.04, "isotope": "2H", "quadrupole_coupling_size_MHz": 0.198, "highest_NQR_line_MHz": 0.151}, "H8": {"Vzz_1e21_V_per_m2": 2.89, "asymmetry": 0.06, "isotope": "2H", "quadrupole_coupling_size_MHz": 0.2, "highest_NQR_line_MHz": 0.153}, "H9": {"Vzz_1e21_V_per_m2": 2.86, "asymmetry": 0.04, "isotope": "2H", "quadrupole_coupling_size_MHz": 0.197, "highest_NQR_line_MHz": 0.15}, "H10": {"Vzz_1e21_V_per_m2": 2.73, "asymmetry": 0.06, "isotope": "2H", "quadrupole_coupling_size_MHz": 0.189, "highest_NQR_line_MHz": 0.145}, "H11": {"Vzz_1e21_V_per_m2": 2.86, "asymmetry": 0.03, "isotope": "2H", "quadrupole_coupling_size_MHz": 0.198, "highest_NQR_line_MHz": 0.15}, "H12": {"Vzz_1e21_V_per_m2": 2.88, "asymmetry": 0.05, "isotope": "2H", "quadrupole_coupling_size_MHz": 0.199, "highest_NQR_line_MHz": 0.151}, "H13": {"Vzz_1e21_V_per_m2": 2.91, "asymmetry": 0.04, "isotope": "2H", "quadrupole_coupling_size_MHz": 0.201, "highest_NQR_line_MHz": 0.153}, "O1": {"Vzz_1e21_V_per_m2": -17.6, "asymmetry": 0.22, "isotope": "17O", "quadrupole_coupling_size_MHz": 10.9, "highest_NQR_line_MHz": 3.24}, "O2": {"Vzz_1e21_V_per_m2": 16.5, "asymmetry": 0.44, "isotope": "17O", "quadrupole_coupling_size_MHz": 10.2, "highest_NQR_line_MHz": 2.96}, "O3": {"Vzz_1e21_V_per_m2": -14.0, "asymmetry": 0.01, "isotope": "17O", "quadrupole_coupling_size_MHz": 8.7, "highest_NQR_line_MHz": 2.61}, "Cl": {"Vzz_1e21_V_per_m2": 35.5, "asymmetry": 0.13, "Vzz_axis": "towards a neighbouring C", "isotope": "35Cl", "quadrupole_coupling_size_MHz": 70.2, "highest_NQR_line_MHz": 35.2}}}, "structure": {"cell": {"a": 9.039, "b": 9.703, "c": 9.666, "alpha": 96.21, "beta": 113.29, "gamma": 101.72}, "sites": [["C", "2i", 0.0398, 0.4524, 0.1627], ["C", "2i", 0.0584, 0.8377, 0.8362], ["C", "2i", 0.1031, 0.222, 0.1795], ["C", "2i", 0.122, 0.6087, 0.8579], ["C", "2i", 0.1073, 0.3629, 0.5827], ["C", "2i", 0.1246, 0.2817, 0.696], ["C", "2i", 0.1498, 0.368, 0.1775], ["C", "2i", 0.17, 0.7539, 0.8581], ["C", "2i", 0.213, 0.125, 0.182], ["C", "2i", 0.2158, 0.0574, 0.4262], ["C", "2i", 0.2397, 0.0286, 0.2927], ["C", "2i", 0.2473, 0.4567, 0.586], ["C", "2i", 0.256, 0.9718, 0.5343], ["C", "2i", 0.3029, 0.9126, 0.2682], ["C", "2i", 0.2819, 0.2933, 0.8118], ["C", "2i", 0.3186, 0.8565, 0.5092], ["C", "2i", 0.341, 0.8264, 0.3757], ["C", "2i", 0.4056, 0.4686, 0.7019], ["C", "2i", 0.4224, 0.3858, 0.8141], ["C", "2i", 0.4485, 0.4328, 0.301], ["H", "2i", -0.0154, 0.3528, 0.492], ["H", "2i", 0.015, 0.2095, 0.694], ["H", "2i", 0.0816, 0.566, 0.1658], ["H", "2i", 0.0984, 0.9511, 0.8375], ["H", "2i", 0.1716, 0.1495, 0.4476], ["H", "2i", 0.2092, 0.5438, 0.8729], ["H", "2i", 0.2364, 0.5205, 0.4988], ["H", "2i", 0.2418, 0.9965, 0.6398], ["H", "2i", 0.3251, 0.8944, 0.1663], ["H", "2i", 0.2949, 0.2316, 0.9009], ["H", "2i", 0.354, 0.7917, 0.595], ["H", "2i", 0.3934, 0.7383, 0.3594], ["H", "2i", 0.455, 0.606, 0.0968], ["O", "2i", 0.2743, 0.1246, 0.0896], ["O", "2i", 0.3028, 0.4384, 0.185], ["O", "2i", 0.4526, 0.3576, 0.3933], ["Cl", "2i", 0.3739, 0.8306, 0.8885]], "relaxed_in": "r²SCAN+rVV10", "starting_structure": "a measured one from the Crystallography Open Database"}, "ground_state": {"method": "r²SCAN+rVV10", "program": "dft", "energy_above_hull_meV_per_atom": 232, "magnetic_order": "none"}, "notes_on_the_results": {"notes": ["By Löwdin's projections, Cl's p orbital along the axis of Vzz holds 1.25 electrons, and the two across it 1.93 each on average. These counts move charge from anions to cations, so they compare only between sites with like neighbours, and to about 0.03 electron. In our tests such counts followed large changes of a gradient, but not always those of about 10%.", "Where the asymmetry is near 1, Vzz's sign and axis say little.", "The remaining notes are on the crystal's structure and ground state.", "Its volume ends 7% smaller than in the measured structure from which it began. The calculation leaves out thermal and zero-point expansion."]}, "run_times": {"this_property": ["r²SCAN+rVV10 single point with electric field gradients (74 atoms, 60 k-points): 24 s on 16 vCPUs (AMD EPYC).", "r²SCAN+rVV10 single point (74 atoms, 60 k-points): 45 s on 16 vCPUs (AMD EPYC).", "Together these used 18 vCPU-minutes."]}}